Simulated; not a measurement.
{"material": "amorphous Hf₀.₆Si₀.₄O₁.₄₅N₀.₃₆ on GaN", "family": "amorphous insulators on GaN and silicon carbide", "design": {"channel": "GaN", "host": "Hf", "guest": "Si", "share": 0.4, "nitrogen": 0.2}, "what": "one cell of amorphous Hf₀.₆Si₀.₄O₁.₄₅N₀.₃₆", "formula": "Hf23N14O55Si15", "method": "Quenched from the melt with the learned potential PET-MAD, which also gave the vibrations, and relaxed with its cell in r²SCAN (our DFT code). The gap with vibrations is from one snapshot, so its difference from the gap at rest is noisy. A gap is at Γ. It passes over one filled level for every 20 anions, and up to as many empty ones that are spread over fewer than ten atoms. The optical permittivity is from r²SCAN in VASP.", "check_against_measurements": {"summary": "Barriers for holes were compared with 18 photoemission values from three groups, mostly of simple oxides on GaN. A change of insulator within one group's values was 0.63 eV off, against 1.03 eV for predicting no change, but among the metal oxides alone it was hardly better than predicting no change. Barriers for electrons failed the same check (1.6 eV off, no better than no change), and oxynitrides, the interface's own dipole and the other properties are unchecked.", "properties": {"barrier for holes": {"bar": "missed, with an error in a change of 0.63 eV, where 0.5 was allowed and predicting no change gives 1.03", "least_change_taken_as_resolved": "0.65 eV"}}, "failed": {"barrier for electrons": "an error in a change of 1.63 eV, against a bar of 0.50 and 1.60 for predicting no change"}}, "known_limit": "Against 12 measured cases on GaN and SiC, ten of this method's conduction edges were within about 0.8 eV, as often high as low. MgO's was about 3 eV too low, and that of an oxide of Al and Ti 1.5 eV too high. So a change in the barrier for electrons between insulators was no better than predicting none.", "caveats": ["By our own rule, a cell is partly crystallised if its cations' strongest Bragg peak is over half a perfect crystal's. Glassy ones have 0.15 to 0.4 of it, and some lie between.", "The hybrid's gaps of these glasses can miss those of real films by about 2 eV either way. Silica's is 9.9 eV against a measured 8.9 (Afanas'ev and Stesmans, 2000), and MgO's barriers on GaN are 2.3 eV for holes and 0.1 for electrons, against a measured 1.2 and 2.8 (Supardan and colleagues, 2019)."], "quench_ps": 13.8, "partly_crystallised": false, "density_g_cm3": 6.485, "optical_permittivity_zz": 3.777, "gap_ev": {"r2scan": 3.68, "hse06": 4.558, "dielectric_dependent_pbe0": 5.432, "dielectric_dependent_pbe0_with_vibrations": 5.022}, "cations": {"Hf": {"anions_around": 5.826, "median_bond_angstrom": 2.109}, "Si": {"anions_around": 4.067, "median_bond_angstrom": 1.666}}, "largest_force_left_ev_angstrom": 0.035, "structure_from_learned_potential": {"lattice_angstrom": [[11.279, 0.0, 0.0], [0.0, 11.279, 0.0], [0.0, 0.0, 11.279]], "sites_fractional": [["Si", 0.9086, 0.888, 0.8357], ["Si", 0.9185, 0.3689, 0.2668], ["Hf", 0.1257, 0.593, 0.3676], ["O", 0.4228, 0.9366, 0.9166], ["O", 0.4572, 0.3747, 0.6083], ["Si", 0.905, 0.3835, 0.7093], ["O", 0.7293, 0.1248, 0.3275], ["Hf", 0.2962, 0.4503, 0.57], ["N", 0.8723, 0.0808, 0.1354], ["O", 0.4806, 0.3327, 0.9377], ["O", 0.4245, 0.1254, 0.8055], ["Si", 0.4726, 0.0737, 0.9344], ["O", 0.9356, 0.9094, 0.9747], ["Si", 0.5426, 0.4603, 0.9101], ["N", 0.569, 0.2159, 0.206], ["O", 0.4442, 0.5594, 0.9654], ["O", 0.4215, 0.0058, 0.6204], ["O", 0.8719, 0.497, 0.6209], ["O", 0.2734, 0.2482, 0.5716], ["Hf", 0.3681, 0.8272, 0.2499], ["O", 0.9872, 0.1886, 0.8949], ["Hf", 0.1666, 0.4288, 0.8224], ["N", 0.6737, 0.4435, 0.9872], ["N", 0.7434, 0.8882, 0.1343], ["O", 0.2532, 0.1824, 0.3067], ["Si", 0.7422, 0.2023, 0.602], ["Hf", 0.1749, 0.6906, 0.7297], ["Hf", 0.5265, 0.5942, 0.6414], ["O", 0.6177, 0.1685, 0.6609], ["Hf", 0.4293, 0.1205, 0.2606], ["Hf", 0.31, 0.7442, 0.5022], ["O", 0.571, 0.488, 0.7742], ["O", 0.0482, 0.3422, 0.7111], ["N", 0.165, 0.4247, 0.4396], ["O", 0.5553, 0.7202, 0.7933], ["O", 0.4682, 0.7744, 0.6007], ["Hf", 0.9049, 0.0945, 0.3951], ["O", 0.0708, 0.0468, 0.331], ["O", 0.2843, 0.9848, 0.2187], ["Si", 0.9062, 0.8012, 0.3337], ["Hf", 0.6608, 0.7371, 0.1906], ["O", 0.0047, 0.3658, 0.1425], ["O", 0.1689, 0.0584, 0.7599], ["O", 0.9866, 0.7017, 0.4044], ["Hf", 0.2859, 0.5397, 0.1088], ["Hf", 0.0162, 0.1486, 0.7228], ["O", 0.8776, 0.4401, 0.8418], ["Hf", 0.4498, 0.2005, 0.6315], ["O", 0.804, 0.0782, 0.5499], ["N", 0.7756, 0.6378, 0.8766], ["Hf", 0.9877, 0.1943, 0.0621], ["O", 0.2833, 0.7839, 0.8427], ["O", 0.9233, 0.9911, 0.733], ["O", 0.38, 0.5194, 0.2552], ["O", 0.6325, 0.9173, 0.5393], ["Si", 0.174, 0.0745, 0.2393], ["Hf", 0.1498, 0.2496, 0.4448], ["O", 0.6454, 0.5798, 0.5091], ["O", 0.1327, 0.1176, 0.1106], ["O", 0.5187, 0.7316, 0.2947], ["N", 0.248, 0.7328, 0.3367], ["O", 0.5026, 0.1696, 0.4263], ["O", 0.3514, 0.7289, 0.0958], ["Si", 0.0399, 0.5053, 0.0833], ["O", 0.2561, 0.2885, 0.8824], ["Si", 0.627, 0.2352, 0.3685], ["Hf", 0.5151, 0.5492, 0.354], ["N", 0.2827, 0.5347, 0.7346], ["O", 0.3868, 0.1465, 0.0333], ["O", 0.5167, 0.9756, 0.2143], ["O", 0.4085, 0.8977, 0.4247], ["O", 0.7942, 0.337, 0.2044], ["Hf", 0.3055, 0.9581, 0.7586], ["O", 0.8863, 0.9123, 0.4294], ["Hf", 0.8181, 0.598, 0.4546], ["Hf", 0.6359, 0.3829, 0.157], ["O", 0.0021, 0.785, 0.7867], ["Hf", 0.7909, 0.9058, 0.6054], ["N", 0.8459, 0.2531, 0.6901], ["Hf", 0.4311, 0.7444, 0.9373], ["O", 0.1725, 0.6407, 0.5547], ["N", 0.7655, 0.85, 0.7934], ["N", 0.1186, 0.5658, 0.1929], ["O", 0.5886, 0.3833, 0.3448], ["Si", 0.6781, 0.7492, 0.8691], ["O", 0.7156, 0.2779, 0.4818], ["O", 0.0252, 0.1523, 0.5361], ["Si", 0.3525, 0.2833, 0.9868], ["O", 0.963, 0.8544, 0.2102], ["O", 0.8338, 0.7271, 0.5869], ["O", 0.6328, 0.5564, 0.2027], ["N", 0.1427, 0.5038, 0.978], ["Si", 0.8014, 0.5088, 0.9462], ["O", 0.9131, 0.4849, 0.3475], ["N", 0.4036, 0.5797, 0.5011], ["Hf", 0.8907, 0.6447, 0.7389], ["O", 0.2329, 0.8445, 0.6354], ["O", 0.3182, 0.3626, 0.0987], ["Hf", 0.6773, 0.058, 0.1501], ["O", 0.6053, 0.0783, 0.9843], ["O", 0.9724, 0.2575, 0.3379], ["N", 0.7801, 0.7202, 0.3248], ["Si", 0.8838, 0.9302, 0.1112], ["O", 0.9004, 0.5374, 0.0504], ["O", 0.0484, 0.5713, 0.7612], ["Si", 0.492, 0.9053, 0.5427], ["O", 0.6067, 0.7603, 0.9992]]}, "structure_after_r2scan": {"lattice_angstrom": [[11.207, 0.287, -0.019], [0.287, 11.408, 0.16], [-0.019, 0.16, 11.23]], "sites_fractional": [["Si", 0.9107, 0.8852, 0.8354], ["Si", 0.9178, 0.3642, 0.2586], ["Hf", 0.1536, 0.5971, 0.3641], ["O", 0.4179, 0.9364, 0.9286], ["O", 0.4611, 0.357, 0.6103], ["Si", 0.898, 0.3802, 0.7164], ["O", 0.7339, 0.1276, 0.3277], ["Hf", 0.3069, 0.449, 0.5818], ["N", 0.8723, 0.0721, 0.1303], ["O", 0.4737, 0.3367, 0.9203], ["O", 0.4195, 0.1203, 0.8079], ["Si", 0.4689, 0.0706, 0.9385], ["O", 0.9357, 0.8976, 0.9752], ["Si", 0.5367, 0.4619, 0.9022], ["N", 0.5693, 0.2189, 0.2033], ["O", 0.4426, 0.5626, 0.964], ["O", 0.4212, 0.0013, 0.6224], ["O", 0.8642, 0.4998, 0.6321], ["O", 0.2731, 0.2422, 0.5802], ["Hf", 0.3675, 0.836, 0.2463], ["O", 0.9814, 0.1771, 0.8971], ["Hf", 0.1516, 0.4269, 0.829], ["N", 0.6683, 0.4418, 0.9824], ["N", 0.7436, 0.8868, 0.138], ["O", 0.2459, 0.1821, 0.3128], ["Si", 0.7386, 0.1989, 0.604], ["Hf", 0.1776, 0.6841, 0.7327], ["Hf", 0.5472, 0.6122, 0.6323], ["O", 0.6223, 0.1481, 0.6653], ["Hf", 0.4261, 0.1253, 0.2528], ["Hf", 0.3143, 0.7545, 0.5058], ["O", 0.5624, 0.4973, 0.7658], ["O", 0.0424, 0.3353, 0.7131], ["N", 0.1723, 0.4308, 0.4497], ["O", 0.5554, 0.7314, 0.7914], ["O", 0.4825, 0.7812, 0.5863], ["Hf", 0.9139, 0.0928, 0.3959], ["O", 0.0726, 0.0326, 0.3287], ["O", 0.2845, 0.9961, 0.2078], ["Si", 0.9132, 0.796, 0.3362], ["Hf", 0.6661, 0.7362, 0.1928], ["O", 0.0122, 0.3738, 0.144], ["O", 0.1668, 0.0534, 0.7642], ["O", 0.9945, 0.6878, 0.4034], ["Hf", 0.2836, 0.5472, 0.1063], ["Hf", 0.0117, 0.1448, 0.7241], ["O", 0.885, 0.4198, 0.8584], ["Hf", 0.4513, 0.1897, 0.6342], ["O", 0.8127, 0.0803, 0.5495], ["N", 0.7702, 0.6249, 0.8609], ["Hf", 0.9669, 0.2017, 0.0612], ["O", 0.2901, 0.7764, 0.8423], ["O", 0.9193, 0.9915, 0.7353], ["O", 0.3547, 0.535, 0.2722], ["O", 0.6351, 0.9294, 0.5277], ["Si", 0.1697, 0.0816, 0.2405], ["Hf", 0.1528, 0.2577, 0.4535], ["O", 0.6515, 0.5776, 0.4918], ["O", 0.1201, 0.1392, 0.1175], ["O", 0.519, 0.7327, 0.294], ["N", 0.2512, 0.751, 0.341], ["O", 0.4986, 0.1663, 0.4218], ["O", 0.3511, 0.7303, 0.0991], ["Si", 0.0356, 0.513, 0.0869], ["O", 0.2439, 0.2887, 0.9006], ["Si", 0.6208, 0.2315, 0.3669], ["Hf", 0.51, 0.5509, 0.352], ["N", 0.2739, 0.5198, 0.7453], ["O", 0.3911, 0.1533, 0.0388], ["O", 0.5189, 0.9815, 0.2149], ["O", 0.4061, 0.9107, 0.4182], ["O", 0.8057, 0.322, 0.1786], ["Hf", 0.3062, 0.9533, 0.7613], ["O", 0.8922, 0.9078, 0.4298], ["Hf", 0.8259, 0.5937, 0.4522], ["Hf", 0.6384, 0.3821, 0.1559], ["O", 0.0075, 0.7836, 0.7851], ["Hf", 0.7925, 0.9103, 0.5992], ["N", 0.8374, 0.256, 0.6904], ["Hf", 0.4352, 0.7459, 0.9429], ["O", 0.1833, 0.6479, 0.5583], ["N", 0.7722, 0.8414, 0.7902], ["N", 0.1129, 0.5742, 0.1945], ["O", 0.5795, 0.3819, 0.3384], ["Si", 0.6808, 0.7469, 0.8654], ["O", 0.6997, 0.2741, 0.4843], ["O", 0.0293, 0.1527, 0.5357], ["Si", 0.355, 0.2908, 0.9893], ["O", 0.9683, 0.8466, 0.2112], ["O", 0.8279, 0.7309, 0.5793], ["O", 0.6306, 0.5546, 0.2041], ["N", 0.1407, 0.514, 0.9815], ["Si", 0.7988, 0.5028, 0.9443], ["O", 0.885, 0.4711, 0.3405], ["N", 0.4128, 0.5832, 0.5146], ["Hf", 0.89, 0.6548, 0.7326], ["O", 0.2364, 0.8458, 0.6398], ["O", 0.3371, 0.374, 0.1022], ["Hf", 0.6796, 0.0585, 0.1505], ["O", 0.6043, 0.0726, 0.9828], ["O", 0.9759, 0.2538, 0.3342], ["N", 0.7865, 0.7211, 0.3248], ["Si", 0.885, 0.9232, 0.1112], ["O", 0.8912, 0.5421, 0.0514], ["O", 0.0446, 0.5714, 0.7567], ["Si", 0.4946, 0.9145, 0.5324], ["O", 0.6171, 0.7544, 0.999]]}, "run_times": ["r²SCAN and HSE06 on the channel's crystal in our DFT code (4 atoms): 11 s on 16 vCPUs (Intel Xeon).", "melt, quench and vibrations of the glass with PET-MAD, 6 runs (107 atoms): 1,753 to 2,466 s each on 4 vCPUs (AMD EPYC).", "r²SCAN relaxation of the glass in our DFT code, 6 runs (107 atoms): 233 to 1,098 s each on 16 vCPUs (Intel Xeon).", "levels of the glass in our DFT code, once with HSE06 and twice with dielectric-dependent PBE0, 6 runs (107 atoms): 593 to 858 s each on 16 vCPUs (Intel Xeon).", "melt and quench of the insulator on the channel with PET-MAD, 10 runs (289 atoms): 1,065 to 2,572 s each on 16 vCPUs (AMD EPYC).", "r²SCAN relaxation of the stack in our DFT code, 10 runs (379 atoms): 471 to 1,973 s each on 16 vCPUs (AMD EPYC, Intel Xeon)."]}